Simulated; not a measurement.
{"formula": "YPtGe", "space_group": "Imm2", "property": "electric field gradients and quadrupole couplings", "method": {"name": "r²SCAN", "program": "dft", "known_error": "These runs use's own PAW data, which differ from the ground state's."}, "notes": ["The gradients are for atoms at rest. Vzz is the tensor's principal value of largest size. A coupling is the size of eQVzz/h, for the isotope's tabulated quadrupole moment Q (Stone, IAEA, INDC(NDS)-0833, 2021). A site's number counts its element's sites in the structure's order.", "Spin–orbit coupling is left out, which can move the gradients at and beside Pt. In our tests it moved some heavy elements' by next to nothing, and Bi's in Bi₂Se₃ by over half."], "structure": {"cell": {"a": 4.365, "b": 21.184, "c": 7.554}, "sites": [["Y", "2a", 0, 0, 0], ["Y", "2b", 0, 0.5, 0.0849], ["Y", "4d", 0, 0.1663, 0.088], ["Y", "4d", 0, 0.3316, 0.0055], ["Pt", "4d", 0, 0.0725, 0.374], ["Pt", "4d", 0, 0.2371, 0.7142], ["Pt", "4d", 0, 0.3975, 0.3775], ["Ge", "4d", 0, 0.0965, 0.7046], ["Ge", "4d", 0, 0.2703, 0.3848], ["Ge", "4d", 0, 0.4356, 0.7041]], "relaxed_in": "r²SCAN", "starting_structure": "a guess, made by putting other elements into another crystal's structure, and relaxing or resizing it with learned potentials"}, "values": {"sites": {"Y1": {"Vzz_1e21_V_per_m2": -0.43, "asymmetry": 0.35}, "Y2": {"Vzz_1e21_V_per_m2": -0.17, "asymmetry": 0.52}, "Y3": {"Vzz_1e21_V_per_m2": -1.16, "asymmetry": 0.29}, "Y4": {"Vzz_1e21_V_per_m2": -1.76, "asymmetry": 0.77}, "Pt1": {"Vzz_1e21_V_per_m2": 36.0, "asymmetry": 0.17, "Vzz_axis": "at 89° to its shortest bond (to Ge)"}, "Pt2": {"Vzz_1e21_V_per_m2": 28.0, "asymmetry": 0.18, "Vzz_axis": "at 89° to its shortest bond (to Ge)"}, "Pt3": {"Vzz_1e21_V_per_m2": 10.8, "asymmetry": 0.03, "Vzz_axis": "at 86° to its shortest bond (to Ge)"}, "Ge1": {"Vzz_1e21_V_per_m2": 8.27, "asymmetry": 0.01, "isotope": "73Ge", "quadrupole_coupling_size_MHz": 39.2, "highest_NQR_line_MHz": 6.53}, "Ge2": {"Vzz_1e21_V_per_m2": 5.08, "asymmetry": 0.18, "isotope": "73Ge", "quadrupole_coupling_size_MHz": 24.1, "highest_NQR_line_MHz": 4.0}, "Ge3": {"Vzz_1e21_V_per_m2": 8.91, "asymmetry": 0.27, "isotope": "73Ge", "quadrupole_coupling_size_MHz": 42.2, "highest_NQR_line_MHz": 7.0}}}, "ground_state": {"method": "r²SCAN", "program": "dft", "energy_above_hull_meV_per_atom": 0, "magnetic_order": "none"}, "notes_on_the_results": {"notes": ["By Löwdin's projections in the DFT code, Pt1's d orbitals hold 9.00 electrons, and dxy + dx²−y² − (dxz + dyz)/2 − dz² is −0.08, with z along the axis of Vzz; Pt2's d orbitals hold 8.98 electrons, and dxy + dx²−y² − (dxz + dyz)/2 − dz² is −0.07, with z along the axis of Vzz; Pt3's d orbitals hold 8.97 electrons, and dxy + dx²−y² − (dxz + dyz)/2 − dz² is −0.02, with z along the axis of Vzz. These counts move charge from anions to cations, so they compare only between sites with like neighbours, and to about 0.03 electron. A positive imbalance makes Vzz more positive, but uneven p orbitals, which aren't counted, often outweigh it.", "The gradient at Pt1, Pt2 and Pt3 is what is left of large parts that cancel.", "At Y1, Y2, Y3, Y4, Ge1, Ge2 and Ge3, a coarser mesh of k-points may change the gradient by up to a quarter, or by 0.04 × 10²¹ V/m² where it is small.", "We haven't compared a gradient at Pt1, Pt2 and Pt3 with measurement, so the known error doesn't cover it."]}, "run_times": {"this_property": ["r²SCAN single point with electric field gradients (18 atoms, 675 k-points): 69 s on 16 vCPUs (Intel Xeon).", "r²SCAN single point with electric field gradients on a coarser k-mesh as a check (18 atoms, 288 k-points): 6.7 min on 4 vCPUs (Intel Xeon).", "r²SCAN single point (18 atoms, 288 k-points): 64 s on 16 vCPUs (Intel Xeon).", "Together these used 62 vCPU-minutes."]}}